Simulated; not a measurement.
{"formula": "BaLa2Zn", "space_group": "P4/mmm", "property": "relaxed structure and formation energy", "method": {"name": "r²SCAN", "program": "dft", "known_error": "On alloys and other crystals with few anions or none in our tests, it missed measured formation enthalpies by 0.05 eV per atom and volumes by 1.5% on average. Its competing phases and elements may have used any of our builds. Put on one zero, their energies agreed within 0.13 meV per atom in nine of ten, but about one magnetic run in fifty ended in another state."}, "notes": ["A learned potential took the relaxation's first steps, and DFT finished it. No distortion of lower symmetry was looked for, except any that an order of spins or orbitals brings, so the crystal may be unstable against one.", "The hull is built from a list of measured and predicted phases of these elements, in the same method. Most of those were relaxed by a learned potential and then loosely by DFT, which in a few left the potential's cell as it was.", "The states at the Fermi level are averaged over about 0.1 eV.", "The formation energy is relative to bcc Ba, double hcp La and hcp Zn.", "Our list of phases has no other structure of this formula, so none was compared."], "caution": "Some of these results are doubtful; see the notes after them.", "structure": {"cell": {"a": 3.896, "c": 10.029}, "sites": [["Ba", "1a", 0, 0, 0], ["La", "2h", 0.5, 0.5, 0.3394], ["Zn", "1b", 0, 0, 0.5]], "relaxed_in": "r²SCAN", "before_relaxation": {"source": "a calculated one from the Alexandria database", "space_group": "P4/mmm", "cell": {"a": 3.907, "c": 9.787}, "sites": [["Ba", "1a", 0, 0, 0], ["La", "2h", 0.5, 0.5, 0.3333], ["Zn", "1b", 0, 0, 0.5]]}}, "values": {"formation_energy_eV_per_atom": -0.106, "energy_above_hull_meV_per_atom": 75, "cohesive_energy_eV_per_atom": 2.95, "band_gap_eV": 0.0, "states_at_fermi_level_per_eV_per_atom": 0.88, "unenhanced_sommerfeld_coefficient_mJ_per_K2_per_mol_of_atoms": 2.07, "density_g_per_cm3": 5.24, "volume_Å3_per_atom": 38.06, "magnetic_order": "antiferromagnetic", "kind_of_order_is_decided_in_this_method": true, "net_moment_μB_per_formula_unit": 0.0, "dimensions_of_bonding": 3, "is_polar": false, "nearest_neighbours_Å": {"La–Zn": 3.19, "Ba–Ba": 3.9}, "neighbours": {"Ba": "4 Ba at 3.90 Å and 8 La at 4.38 Å", "La": "4 Zn at 3.19 Å, 5 La (1 at 3.22 and 4 at 3.90 Å) and 4 Ba at 4.38 Å", "Zn": "8 La at 3.19 Å [cube]"}, "shortest_distances_of_other_pairs_Å": {"Zn–Zn": 3.9}, "lowest_mixture_of_other_formulas": [{"formula": "La2Zn", "space_group": "I4/mmm", "share_of_atoms": 0.75, "formation_energy_eV_per_atom": -0.242, "structure_is_by_analogy": true}, {"formula": "Ba", "share_of_atoms": 0.25}], "energy_above_that_mixture_meV_per_atom": 75}, "notes_on_the_results": {"notes": ["DFT often gives a metal weak moments that the real one lacks, so this one's may not be real."]}, "run_times": {"relaxation_and_ground_state": ["The learned potential PET-MAD, first guess at the structure, which DFT may not use (4 atoms): 9 s on 4 vCPUs (AMD EPYC).", "r²SCAN single point, 9 runs: from 11 s (4 atoms, 200 k-points, light settings) to 86 s (4 atoms, 200 k-points, spin-polarised, light settings) on 4 vCPUs (Intel Xeon), summing to 5.3 min.", "r²SCAN relaxation, 2 runs (4 atoms, 256 k-points, spin-polarised): 24 s (2 steps) and 52 s (7 steps) on 4 vCPUs (Intel Xeon).", "r²SCAN relaxation, 3 runs (spin-polarised, 5 steps): from 12 s (8 atoms, 128 k-points) to 56 s (8 atoms, 720 k-points) on 16 vCPUs, summing to 99 s.", "r²SCAN single point with band energies (8 atoms, 720 k-points, bands at 97 k-points, spin-polarised): 33 s on 16 vCPUs (AMD EPYC).", "Together these used 62 vCPU-minutes."]}}